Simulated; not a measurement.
{"property": "hyperfine couplings of a paramagnetic defect, as ESR and ENDOR would see them", "host": "monoclinic HfO₂", "formula": "HfO2", "defect": "As on a site of O", "symbol": "As_O", "charge": 0, "spin_S": "1/2", "lies_on": "site 2 of O's 2 kinds (3 Hf at a mean 2.08 Å in the crystal)", "method": "Every coupling is calculated by DFT, and not measured, in the plane-wave PAW program VASP 6.6.1 (a patched build), with the tensors as in Szász, Hornos, Marsman and Gali (Phys. Rev. B 88, 075202). Each is under its method's name: the screened hybrid HSE06; DD-PBE0, an unscreened hybrid with a share of 1/ε∞ = 0.22 of exact exchange (with ε∞ from r²SCAN in our DFT code); the meta-GGA r²SCAN; or the GGA PBEsol. With less exact exchange a trapped carrier tends to spread further. The cell has 144 sites, on r²SCAN's lattice from our DFT code, with the Γ point alone, a cutoff of 400 eV and the PAW files As_GW, Hf_sv and O. The starting structure and the spin came from an earlier search over sites, shapes and spins, in r²SCAN and HSE06 in our DFT code. HSE06 relaxed it at that spin, aiming at forces under 0.05 eV/Å. Each method was then made self-consistent at that one structure and spin, from HSE06's orbitals. The contact term includes VASP's perturbative term for the core's polarisation at O, which VASP finds with a GGA's potential in every method. It leaves out the frozen core's polarisation at As and Hf. No quadrupole coupling is given for Hf, as the field gradient there depends too much on the PAW file or on spin–orbit coupling. The calculation is scalar-relativistic, with no spin–orbit coupling, and so has no g shift and no orbital term. It has no vibrations either. Nuclear spins, moments and abundances are from EasySpin's table, after Stone (IAEA INDC(NDS)-0658 and 0650).", "lab_check": "For nuclei other than transition-metal guests' own, the method passed its check against 73 measured couplings of 45 centres: HSE06's median error in a coupling's size was 7%, with 65 within 30%. DD-PBE0's was 7%, r²SCAN's 10% and PBEsol's 19%. HSE06's median error in 16 measured quadrupole couplings' sizes was 8%, and 58 of 71 centres had the point group of their source's model. Signs weren't checked, and many of the measured values were read from abstracts or from others' tables. Another 8 measured centres have no finished calculation.", "known_error": "In tests in HSE06 on a few centres, the largest coupling of the atom with the most spin changed by up to 7% in a cell twice as large (5 centres, in SiC, AlN, Si₃N₄ and HfO₂), by up to 3% with a higher cutoff and finer grids (9 centres), and by under 1% when relaxed further (10). In the first two of those tests, weaker couplings changed by up to 11% and 6%. All of those were at the Γ point. For five more centres in smaller cells of InGaZnO₄, In₂O₃ and ZnO, three of them at a mean-value point, the higher cutoff and finer grids changed none by over 4%. In narrower gaps the spin reaches further, and the errors are larger: for Se⁺ in Si, in PBEsol, 512 sites on a mesh changed the nearest Si's coupling by about 20%, and a weaker one by over a factor of two. Each PAW file was tested on a few small radicals or free ions, against all-electron X2C in PySCF in the same functional, with the coupling's operator by our own code. Each isotope below has VASP's error in a for the worst test with s-like spin, and for the worst with pure p or d spin, whose a comes from polarisation alone, where there was such a test. Those errors are percentages of the all-electron HSE06 value, and a positive one lies on the side away from zero. With p or d spin, much of r²SCAN's and PBEsol's difference from HSE06 in a is this error in the core's treatment, so b and the atoms' spins compare the functionals more fairly. The field gradients weren't tested in that way. Quadrupole couplings of B, Zn, Ga, Ge and In may be somewhat off. Searching 47 defects again, with three times the random moves, found a state that was over 0.1 eV lower at 5 of their 154 stable charges (3%), all in oxides.", "definitions": "Couplings are for H = S·A·I, with the state's whole spin S, and include the sign of the isotope's magnetic moment. The isotropic part a is the contact term. The axial part b is half of the dipolar principal value of largest size, so an axial tensor has a + 2b along its axis and a − b across it. At g = 2, 28.0 MHz splits a line by 1 mT. Vzz is the electric field gradient's principal value of largest size, and η is |Vxx − Vyy|/|Vzz|. In the methods other than HSE06, b and Vzz are from the principal values whose axes lie nearest to HSE06's. An atom's spin is the net spin, in electrons, of all the space that is nearer to it than to any other atom, so a vacancy's is shared among its neighbours. The parts by angular momentum are those within its PAW sphere, which misses much of a diffuse orbital and can take in some of a neighbour's. Places are in Å from the defect's middle. They and the axes are in the Cartesian frame of the primitive cell below. A small v is a vacancy.", "notes": ["In the search this charge was never the lowest, at any Fermi level in the gap, so it would be seen only out of equilibrium, as after light or irradiation.", "A list of an atom's neighbours stops at twelve, so more can lie within its range of lengths."], "structure_in_HSE06": {"in_words": "One As lies 0.99 Å from a 3-fold site of O, with 4 Hf at 2.46 to 2.79 Å and 8 O at 2.59 to 3.02 Å.", "atoms_as_element_x_y_z_spin": ["As 0.00 0.00 0.00 0.57", "Hf 2.30 0.68 -0.55 0.00", "Hf -1.13 -2.23 -0.04 0.07", "O 1.03 2.38 0.04 0.05", "O -0.36 -1.66 2.02 0.07", "Hf -1.30 0.13 2.45 -0.01", "O -1.55 1.73 -1.54 0.08", "Hf -0.47 0.19 -2.75 0.04", "O -2.05 1.66 1.09 0.02", "O -2.03 -1.03 -1.76 0.00", "O -2.63 -0.97 0.90 0.00", "O 2.72 -0.87 0.86 0.03"]}, "spin_on_all_atoms_by_element": {"HSE06": {"As": 0.57, "Hf": 0.11, "O": 0.32}, "DD-PBE0": {"As": 0.57, "Hf": 0.11, "O": 0.32}, "r²SCAN": {"As": 0.56, "Hf": 0.11, "O": 0.33}, "PBEsol": {"As": 0.51, "Hf": 0.13, "O": 0.35}}, "isotopes": {"⁷⁵As": {"I": "3/2", "γ/2π_MHz/T": 7.315, "Q_barn": 0.314, "natural_abundance_percent": 100.0, "tests_on_radicals": {"with s-like spin": {"all_electron_a_in_HSE06_MHz": 1127, "VASP's_error_percent": {"HSE06": 2, "r²SCAN": -3, "PBEsol": 3}}, "with pure p spin": {"all_electron_a_in_HSE06_MHz": -25.0, "VASP's_error_percent": {"HSE06": 43, "r²SCAN": 218, "PBEsol": -30}}, "VASP's_error_in_b_in_HSE06_percent": 1}}, "¹⁷⁷Hf": {"I": "7/2", "γ/2π_MHz/T": 1.728, "Q_barn": 3.37, "natural_abundance_percent": 18.6, "tests_on_radicals": {"with pure d spin": "none", "with s-like spin": {"all_electron_a_in_HSE06_MHz": 511, "VASP's_error_percent": {"HSE06": 10, "r²SCAN": 10, "PBEsol": 12}}, "VASP's_error_in_b_in_HSE06_percent": -7}}, "¹⁷O": {"I": "5/2", "γ/2π_MHz/T": -5.774, "Q_barn": -0.0256, "natural_abundance_percent": 0.038, "tests_on_radicals": {"with s-like spin": {"all_electron_a_in_HSE06_MHz": -275, "VASP's_error_percent": {"HSE06": 3, "r²SCAN": 15, "PBEsol": 6}}, "with pure p spin": {"all_electron_a_in_HSE06_MHz": -58.8, "VASP's_error_percent": {"HSE06": 5, "r²SCAN": 69, "PBEsol": 19}}, "VASP's_error_in_b_in_HSE06_percent": 2}}}, "about_the_shells": "No symmetry was imposed on the runs. The approximate point group has those of the crystal's operations that keep the nearby atoms within 0.07 Å (0.2 Å in a flexible network, if its bonds match), and the main spins and their couplings within 15%, in HSE06 or on a mesh if one was run. Spins and tensors are averaged over it, since the supercell and its k-point often have less symmetry than the defect. Where they split like nuclei by more than that, the group found is too low. A shell is the nuclei of one element that lie about as far from the defect's middle and whose principal values match within about 5% of the largest, by symmetry or by chance. Its values are their mean, and its place, neighbours and axis are those of one of them. Only the defect's own atoms, those with the most spin and the most strongly coupled are given, and none that lies nearly as close to the defect's image in the next cell. The values are for one frozen structure, whose spin can be gathered on fewer atoms than ESR finds. A real centre that hops or tunnels between like distortions shows their average, and one on another of the host's sites may differ.", "approximate_point_group": "C1", "shells": [{"nucleus": "⁷⁵As", "count": 1, "role": "the defect's own and the one with the most spin in HSE06", "place_Å": "0.00 0.00 0.00", "neighbours": "4 Hf at 2.46 to 2.79 Å and 3 O at 2.59 to 2.79 Å", "spin_on_each_atom": {"HSE06": 0.573, "DD-PBE0": 0.567, "r²SCAN": 0.559, "PBEsol": 0.514}, "spin_in_its_sphere_in_HSE06": {"s": 0.007, "p": 0.333, "d": 0.004}, "isotropic_a_MHz": {"HSE06": 34.4, "DD-PBE0": 18.9, "r²SCAN": 34.0, "PBEsol": 28.6}, "axial_b_MHz": {"HSE06": 228, "DD-PBE0": 227, "r²SCAN": 227, "PBEsol": 207}, "principal_values_in_HSE06_MHz": [491, -196, -191], "axis_of_b_in_HSE06": "-0.38 0.84 -0.39", "quadrupole_coupling_eQVzz/h_MHz": {"HSE06": 272, "DD-PBE0": 270, "r²SCAN": 261, "PBEsol": 249}, "η_in_HSE06": 0.47}, {"nucleus": "¹⁷⁷Hf", "count": 1, "place_Å": "-1.13 -2.23 -0.04", "from_the_nearest_atom_with_the_most_spin_Å": 2.5, "neighbours": "6 O at 2.06 to 2.28 Å and 1 As at 2.50 Å", "spin_on_each_atom": {"HSE06": 0.069, "DD-PBE0": 0.069, "r²SCAN": 0.07, "PBEsol": 0.069}, "spin_in_its_sphere_in_HSE06": {"s": 0.002, "p": 0.005, "d": 0.044}, "isotropic_a_MHz": {"HSE06": 87.9, "DD-PBE0": 87.9, "r²SCAN": 87.0, "PBEsol": 81.9}, "axial_b_MHz": {"HSE06": 8.23, "DD-PBE0": 8.31, "r²SCAN": 8.14, "PBEsol": 8.27}, "principal_values_in_HSE06_MHz": [104, 80.3, 79.0], "axis_of_b_in_HSE06": "0.54 0.83 -0.11"}, {"nucleus": "¹⁷O", "count": 1, "place_Å": "-1.55 1.73 -1.54", "from_the_nearest_atom_with_the_most_spin_Å": 2.79, "neighbours": "4 Hf at 2.16 to 2.24 Å", "spin_on_each_atom": {"HSE06": 0.077, "DD-PBE0": 0.078, "r²SCAN": 0.078, "PBEsol": 0.079}, "spin_in_its_sphere_in_HSE06": {"s": 0.005, "p": 0.049}, "isotropic_a_MHz": {"HSE06": -43.2, "DD-PBE0": -42.6, "r²SCAN": -46.2, "PBEsol": -36.9}, "core's_part_of_a_in_HSE06_MHz": 7.96, "axial_b_MHz": {"HSE06": -10.1, "DD-PBE0": -10.1, "r²SCAN": -10.5, "PBEsol": -10.1}, "principal_values_in_HSE06_MHz": [-63.4, -33.1, -33.1], "axis_of_b_in_HSE06": "-0.58 0.62 -0.53", "quadrupole_coupling_eQVzz/h_MHz": {"HSE06": -0.51, "DD-PBE0": -0.51, "r²SCAN": -0.52, "PBEsol": -0.52}, "η_in_HSE06": 0.74}, {"nucleus": "¹⁷O", "count": 1, "place_Å": "-0.36 -1.66 2.02", "from_the_nearest_atom_with_the_most_spin_Å": 2.64, "neighbours": "3 Hf at 2.02 to 2.27 Å", "spin_on_each_atom": {"HSE06": 0.07, "DD-PBE0": 0.071, "r²SCAN": 0.073, "PBEsol": 0.076}, "spin_in_its_sphere_in_HSE06": {"s": 0.003, "p": 0.054}, "isotropic_a_MHz": {"HSE06": -19.9, "DD-PBE0": -19.3, "r²SCAN": -22.9, "PBEsol": -15.0}, "core's_part_of_a_in_HSE06_MHz": 9.14, "axial_b_MHz": {"HSE06": -11.0, "DD-PBE0": -11.1, "r²SCAN": -11.5, "PBEsol": -11.3}, "principal_values_in_HSE06_MHz": [-41.9, -9.04, -8.79], "axis_of_b_in_HSE06": "-0.34 -0.60 0.72", "quadrupole_coupling_eQVzz/h_MHz": {"HSE06": 0.81, "DD-PBE0": 0.76, "r²SCAN": 0.62, "PBEsol": 0.42}, "η_in_HSE06": 0.53}, {"nucleus": "¹⁷O", "count": 1, "place_Å": "1.03 2.38 0.04", "from_the_nearest_atom_with_the_most_spin_Å": 2.59, "neighbours": "3 Hf at 2.07 to 2.21 Å", "spin_on_each_atom": {"HSE06": 0.046, "DD-PBE0": 0.046, "r²SCAN": 0.049, "PBEsol": 0.052}, "spin_in_its_sphere_in_HSE06": {"s": 0.002, "p": 0.035}, "isotropic_a_MHz": {"HSE06": -18.2, "DD-PBE0": -17.8, "r²SCAN": -20.3, "PBEsol": -15.3}, "core's_part_of_a_in_HSE06_MHz": 5.79, "axial_b_MHz": {"HSE06": -7.2, "DD-PBE0": -7.27, "r²SCAN": -7.83, "PBEsol": -7.76}, "principal_values_in_HSE06_MHz": [-32.6, -11.1, -11.0], "axis_of_b_in_HSE06": "0.58 0.81 0.11", "quadrupole_coupling_eQVzz/h_MHz": {"HSE06": -1.41, "DD-PBE0": -1.38, "r²SCAN": -1.27, "PBEsol": -1.19}, "η_in_HSE06": 0.99}, {"nucleus": "¹⁷⁷Hf", "count": 1, "place_Å": "-0.47 0.19 -2.75", "from_the_nearest_atom_with_the_most_spin_Å": 2.79, "neighbours": "6 O at 2.02 to 2.24 Å and 1 As at 2.79 Å", "spin_on_each_atom": {"HSE06": 0.04, "DD-PBE0": 0.04, "r²SCAN": 0.039, "PBEsol": 0.04}, "spin_in_its_sphere_in_HSE06": {"s": 0.001, "p": 0.001, "d": 0.025}, "isotropic_a_MHz": {"HSE06": 25.4, "DD-PBE0": 25.4, "r²SCAN": 23.6, "PBEsol": 22.8}, "axial_b_MHz": {"HSE06": 2.86, "DD-PBE0": 2.9, "r²SCAN": 2.72, "PBEsol": 2.73}, "principal_values_in_HSE06_MHz": [31.1, 22.7, 22.3], "axis_of_b_in_HSE06": "0.31 -0.08 0.95"}, {"nucleus": "¹⁷O", "count": 1, "place_Å": "2.72 -0.87 0.86", "from_the_nearest_atom_with_the_most_spin_Å": 2.98, "neighbours": "4 Hf at 2.13 to 2.33 Å", "spin_on_each_atom": {"HSE06": 0.028, "DD-PBE0": 0.028, "r²SCAN": 0.028, "PBEsol": 0.028}, "spin_in_its_sphere_in_HSE06": {"s": 0.002, "p": 0.016}, "isotropic_a_MHz": {"HSE06": -15.9, "DD-PBE0": -15.7, "r²SCAN": -17.1, "PBEsol": -14.0}, "core's_part_of_a_in_HSE06_MHz": 2.55, "axial_b_MHz": {"HSE06": -3.45, "DD-PBE0": -3.46, "r²SCAN": -3.66, "PBEsol": -3.47}, "principal_values_in_HSE06_MHz": [-22.8, -12.6, -12.4], "axis_of_b_in_HSE06": "0.97 -0.12 0.21", "quadrupole_coupling_eQVzz/h_MHz": {"HSE06": -1.06, "DD-PBE0": -1.06, "r²SCAN": -1.05, "PBEsol": -1.01}, "η_in_HSE06": 0.33}, {"nucleus": "¹⁷O", "count": 1, "place_Å": "0.76 -3.04 0.14", "from_the_nearest_atom_with_the_most_spin_Å": 3.14, "neighbours": "3 Hf at 2.06 to 2.14 Å", "spin_on_each_atom": {"HSE06": 0.032, "DD-PBE0": 0.032, "r²SCAN": 0.032, "PBEsol": 0.033}, "spin_in_its_sphere_in_HSE06": {"s": 0.001, "p": 0.015}, "isotropic_a_MHz": {"HSE06": -10.2, "DD-PBE0": -10.1, "r²SCAN": -12.1, "PBEsol": -8.85}, "core's_part_of_a_in_HSE06_MHz": 2.53, "axial_b_MHz": {"HSE06": -3.34, "DD-PBE0": -3.36, "r²SCAN": -3.59, "PBEsol": -3.34}, "principal_values_in_HSE06_MHz": [-16.9, -7.01, -6.81], "axis_of_b_in_HSE06": "0.16 0.96 -0.21", "quadrupole_coupling_eQVzz/h_MHz": {"HSE06": -0.85, "DD-PBE0": -0.82, "r²SCAN": -0.7, "PBEsol": -0.67}, "η_in_HSE06": 0.57}], "agreement_between_methods": {"about": "Each is against HSE06. The overlap is 1 − Σ|s − s′|/Σ(|s| + |s′|) over all atoms, and is 1 where their spins are the same. The counts and the mean are over the shells above that have a principal value of 5 MHz or more in HSE06, and the mean is of the changes' sizes, in the principal value whose axis lies nearest to that of HSE06's largest. DD-PBE0 has nearly HSE06's share of exact exchange in this host, so their agreement is little test.", "DD-PBE0": {"overlap_of_the_atoms'_spins": 0.99, "shells_with_the_same_sign_of_a": "8 of 8", "same_strongest_shell": true, "mean_change_in_the_largest_principal_value_percent": 1}, "r²SCAN": {"overlap_of_the_atoms'_spins": 0.98, "shells_with_the_same_sign_of_a": "8 of 8", "same_strongest_shell": true, "mean_change_in_the_largest_principal_value_percent": 7}, "PBEsol": {"overlap_of_the_atoms'_spins": 0.94, "shells_with_the_same_sign_of_a": "8 of 8", "same_strongest_shell": true, "mean_change_in_the_largest_principal_value_percent": 8}}, "host_crystal": {"space_group": "P2_1/c", "primitive_cell_Å": ["5.1136 0.0000 -0.0068", "0.0000 5.1816 0.0000", "-0.8647 0.0000 5.2237"], "supercell_matrix": [[-1, 2, -1], [1, 2, 1], [2, -1, -1]], "nearest_image_Å": 12.4}, "run_times": ["a rough start in PBEsol or PBEsol+U, an HSE06 relaxation, and the couplings in HSE06 and then in the three other methods, in VASP (144 atoms): 8,441 s on 16 vCPUs (AMD EPYC)."]}